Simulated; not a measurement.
{"title": "A matched pair for the selective deposition of Co: CoCp₂, with SiMe₂(NMe₂)₂ as the inhibitor, on Ru(0001) and on SiOCH", "precursor": "CoCp₂ [bis(cyclopentadienyl)cobalt]", "inhibitor": "SiMe₂(NMe₂)₂ [bis(dimethylamino)dimethylsilane]", "co-reactant": "H₂ [hydrogen]", "series": ["Selective deposition: each precursor, after SiMe₂(NMe₂)₂ [bis(dimethylamino)dimethylsilane], on two surfaces. The first is bare Ru(0001), and the second is methylated amorphous SiO₂ (a model of SiOCH), with 2.8 Si–CH₃ and 1.4 OH per nm²", "Selective deposition: CoCp₂ [bis(cyclopentadienyl)cobalt], after each inhibitor, on two surfaces. The first is bare Ru(0001), and the second is methylated amorphous SiO₂ (a model of SiOCH), with 2.8 Si–CH₃ and 1.4 OH per nm²"], "method": "Plane-wave PAW DFT, on periodic slabs. Learned potentials quenched any glass and proposed the poses and paths, and r²SCAN+rVV10 refined the lowest, so it gives the structures, bond lengths and charges. The other functionals' energies are single points on those structures, with hybrids only where the slab has a gap. A lower pose or path may exist, and only a few sorts of first reaction were searched. On a layer those were up to three sorts at what is left of the surface, and one attack on the inhibitor.", "known_errors": "Such calculations failed our test of whether they predict a measured selectivity. A kinetic rule, which we fixed beforehand, turned their energies into a call of growth on one surface, on the other, or with no selectivity. It was right for 22 of 50 published cases (44%), where always saying “no selectivity” is right for 25. Of the 25 selective cases it got 6 and had 3 backwards, and it called 9 of the other 25 selective. Where all the functionals agreed it was right for 19 of 38. On 24 further cases it got 11, as does that same guess. This tests the slabs, the energies and that rule together, and says nothing of any one energy's accuracy. The simpler comparisons of rates that are given here weren't tested themselves, and neither they nor the methods' agreement should be read as a forecast of whether or where a film grows. Each surface is one small, ideal patch, which is taken to stay as it is. A rate is that of the most reactive site that was found, however scarce, so a face with few such sites can seem as reactive as one with many. Steps, grain boundaries, dirt, later reactions, the precursor's decomposition in the gas and the growth of nuclei are left out, so a ratio of first steps' rates isn't a film's selectivity. This method's transition states missed our check against measurements: r²SCAN+rVV10 put 18 of 19, mostly of small molecules on silicon and metals, lower against the gas than experiments do, and was off by 0.38 eV on average (76% of their mean size, or 3.7 decades in a rate at 250 °C), and rev-vdW-DF2 by 0.30 eV (59%). A second check judged r²SCAN+rVV10's mean errors by pass marks that we fixed beforehand. Its measurements are mostly of small molecules, and its desorptions mostly of weakly bound ones, near 200 K. The 55 free-energy barriers to desorption from metals were 22% off, mostly too high, which passes, but is no better than guessing one value for all (rev-vdW-DF2 was 30% off, mostly too low, and misses). Without Au and Ag r²SCAN+rVV10's error is 32%, which would miss. The 31 on bare oxides and graphite were 18% off, which passes (rev-vdW-DF2 was 29% off, and misses). The 20 prefactors of desorption were 1.5 decades off, mostly too high, which only just passes, but is no better than guessing one value for all. The 16 free-energy barriers to a first reaction on metals were 26% off, mostly too low, which misses (rev-vdW-DF2 was 26% off, mostly too low, and misses). The 14 free-energy barriers to a layer's decomposition on metals were 51% off, mostly too high, which misses, and is no better than guessing one value for all (rev-vdW-DF2 was 50% off, and misses). The worst was four times too high, in a perfect layer that left its fragments no free site, and 3 more layers gave no value. The 10 chances that a precursor reacts at a collision were 4.2 decades off, too high in 8, which misses, and is no better than guessing one value for all (rev-vdW-DF2 was 4.0 decades off, too high in 8, and misses). About half of those references are our estimates from the dose that saturates a face, whereas the calculation is for its best site. The 12 chances that H₂ or CH₄ reacts at a collision with a metal were 1.6 decades off, too high in 12, which passes (rev-vdW-DF2 was 1.0 decades off, too high in 10, and passes). The 43 full layers' densities were 27% off, which misses. On metals the outcome was right for 42 of 43 molecules that react on heating, and 18 of 27 that leave whole, which misses. Another 5 of its slowest cases hadn't ended. No rate was checked for a precursor of Mo, Ru or Hf, on a native oxide, or for any precursor on a layer. The SiOCH slab may not be in its lowest form. ", "definitions": "Energies are electronic ones, in eV, with no zero-point term. A binding energy, a top and a reaction energy count from the surface and the molecule apart, and are negative where they lie lower. A reaction's top is its highest saddle, or what stands in for one, and its products may lie higher still. Its barrier is that top above the whole molecule's bound state, as it's given. No barrier was searched between that state and the gas or a path's start, so the desorption barrier is taken as the binding's size. A reaction's values are those of the site where its path was followed, and its product may lie lower at another. A table of the fastest reaction's rates takes each method's own fastest at each temperature. But on a layer each reaction's way in from the gas was followed too, and gives the top where it's the harder step. A layer's loss counts from the intact layer, with any co-reactant apart. It's that of one of the better-held molecules, so a weaker one may go sooner, and the last ones later. A method that has no value for it is given r²SCAN+rVV10's in the fates. Those and the uptakes are a freshly dosed layer's, before any co-reactant. A star marks what is bound to the surface, and ·H a molecule or ligand that has taken up a hydrogen.", "rates": {"about": "Rates are by transition-state theory, from each named method's energies on r²SCAN+rVV10's structures, with a value for each temperature. The spread is the range of the methods' logarithms. rev-vdW-DF2 and optB88-vdW are close kin, so their agreement shows little. Gases are ideal, with their translation, rigid rotation, symmetry number and spin. Calculated vibrations are r²SCAN+rVV10's harmonic ones, of the whole molecule and of the surface's light atoms that it engages. A small imaginary one counts as real, and any under 50 cm⁻¹ is raised to that. Estimated vibrations come from a rule of ours, which turns a gas's rigid motions into soft vibrations and is fitted to calculated ones, so their prefactors are only typical ones. On 919 calculated states, most of them outside that fit, it misses the free energy's thermal part by 12% on average (about 13-fold in a rate at 280 °C), and by far more with bulky ligands, so it's shifted to match a like calculated state where there is one. For a bulky precursor that is bonded or reacting on an insulator's layer, that shift instead comes from fits of ours to how tightly its structure is held, made on about 4,000 calculated states. With each face left out in turn, they miss those states' thermal part by 5% on average (about threefold in a rate at 250 °C). They're less sure in the most crowded states, and at a top that is no saddle. On a conductor's layer the same fits are used, and are less sure, since they were made on insulators. They're corrected there by half of their mean miss on the clean face, for that precursor or else for others. Every site is taken to cover 0.2 nm², to match the calculated one, to ignore its neighbours and to trap each molecule that strikes it while it's empty. Desorption follows from that by detailed balance. “At once” marks a constant over kT/h, about 10¹³ s⁻¹, where this theory fails and no spread is given. A reaction's rate is how fast an unreacted site is converted for good, if that were its only reaction. A product can fall back until its by-product leaves, or until a further step uses it up, which is assumed to take a second. Only the time that a site spends unreacted is counted, so a rate can exceed that step's. A layer's group that leaves as a molecule counts as lost only once it's in the gas. An H atom that splits off an arriving molecule on a metal is assumed not to return. The rate includes the wait for a molecule, so it can't exceed the collisions, and methods that all reach that limit may still differ on the barrier. Tunnelling, other conformers and a weakly bound molecule's free gliding are left out, so the spread isn't the whole error. These are single steps on an ideal face, and not rates of growth.", "celsius": [150, 250, 350], "pressures_Pa": {"precursor": 10, "inhibitor": 100, "co-reactant": 100}}, "surfaces": {"Ru(0001)": {"is": "bare Ru(0001)", "work_function_eV": {"r²SCAN+rVV10": 5.15}}, "SiOCH": {"is": "methylated amorphous SiO₂ (a model of SiOCH), with 2.8 Si–CH₃ and 1.4 OH per nm²", "note": "This is one patch of 1.5 nm² of one glass, whose sites differ from each other and from other patches'. It has strained small rings, and hollows about 5 Å deep. Its methyls are all on top, where a real low-k film also has them inside, and often pores.", "slab's_band_edges_from_the_vacuum_eV": {"r²SCAN+rVV10": {"highest_filled": -7.73, "lowest_empty": -1.43}, "HSE06-D3(BJ)": {"highest_filled": -8.57, "lowest_empty": -1.24}}}}, "precursor_on_the_clean_surfaces": {"Ru(0001)": {"cell": "1.01 nm², 64 atoms before the gas, 3×3 k-points and 510 eV", "whole_molecule": {"held_by": "4 bonds between its C and the face's Ru", "shortest_distances_Å": {"its C to the face's Ru": 2.24}, "its_most_stretched_bond": "C–C, by 4%", "bader_charge_of_the_bound_molecule_e": -0.08, "binding_energy_eV": {"r²SCAN+rVV10": -1.92, "rev-vdW-DF2": -1.66, "optB88-vdW": -1.56, "spread": "0.36 eV (19%)"}, "vibrations": "calculated", "desorption": {"log10_prefactor_per_second_at_250_C": 16.9, "log10_rate_constant_per_second": {"r²SCAN+rVV10": [-5.5, -1.2, 1.7], "rev-vdW-DF2": [-2.4, 1.3, 3.8], "optB88-vdW": [-1.2, 2.3, 4.6], "spread": [4.3, 3.5, 2.9]}}}, "fastest_reaction_by_r²SCAN+rVV10_at_250_C": {"equation": "CoCp₂ → C₁₀H₉Co* + H*, by C–H scission", "sort": "scission of one of its C–H bonds", "lengths_at_its_top_Å": {"C–H, parting": 1.45}, "bader_charge_of_the_gas's_atoms_at_its_end_e": -0.34, "reaction_energy_eV": {"r²SCAN+rVV10": -2.55, "rev-vdW-DF2": -2.33, "optB88-vdW": -2.18, "spread": "0.37 eV (15%)"}, "vibrations": "calculated", "log10_prefactor_per_second_at_250_C": 12.2}, "other_reactions": [{"equation": "CoCp₂ → Co(C₅H₅)* + C₅H₅*", "doubts": ["Some of these results are doubtful; see the notes after them."], "r²SCAN+rVV10": {"reaction_energy_eV": -4.29}, "notes_on_the_results": {"doubts": ["Its saddle is DFT's version of a proposed path's top, and wasn't joined to the reactants and the product, so a higher one may lie on the way.", "On its path the molecule comes near its periodic image, so the values include that contact."]}}]}, "SiOCH": {"cell": "1.45 nm², 109 atoms before the gas, 1×1 k-points and 540 eV", "whole_molecule": {"held_by": "no bond or hydrogen bond, going by distances", "shortest_distances_Å": {"its Co to the face's H": 2.72}, "bader_charge_of_the_bound_molecule_e": 0.03, "binding_energy_eV": {"r²SCAN+rVV10": -0.69, "rev-vdW-DF2": -0.6, "optB88-vdW": -0.83, "HSE06-D3(BJ)": -0.74, "spread": "0.23 eV (33%)"}, "vibrations": "calculated", "desorption": {"log10_prefactor_per_second_at_250_C": 17.1, "log10_rate_constant_per_second": {"r²SCAN+rVV10": [10.3, 11.6, 12.5], "rev-vdW-DF2": [11.4, 12.5, "at once"], "optB88-vdW": [8.7, 10.3, 11.4], "HSE06-D3(BJ)": [9.7, 11.2, 12.1], "spread": [2.7, 2.2, null]}}}, "fastest_reaction_by_r²SCAN+rVV10_at_250_C": {"equation": "O–H* + CoCp₂ → O–Co(C₅H₅)* + CpH", "doubts": ["Some of these results are doubtful; see the notes after them."], "sort": "exchange of its C₅H₅ with the face's O–H", "lengths_at_its_top_Å": {"O–H, parting": 0.97, "H–C, forming": 1.96, "Co–O, forming": 2.51}, "reaction_energy_with_the_by_product_in_the_gas_eV": {"r²SCAN+rVV10": 0.81, "rev-vdW-DF2": 1.31, "optB88-vdW": 1.03, "HSE06-D3(BJ)": 0.22, "spread": "1.09 eV (135%)"}, "the_same_with_the_product_settled_to_a_lower_form_which_the_rates_do_not_use_eV": {"r²SCAN+rVV10": 0.68, "rev-vdW-DF2": 1.2, "optB88-vdW": 0.87, "HSE06-D3(BJ)": 0.08, "spread": "1.12 eV (165%)"}, "desorption_barrier_of_the_by_product_eV": {"r²SCAN+rVV10": 1.24, "rev-vdW-DF2": 1.6, "optB88-vdW": 1.68, "HSE06-D3(BJ)": 0.57, "spread": "1.11 eV (90%)"}, "vibrations": "calculated", "log10_prefactor_per_second_at_250_C": 13.0, "notes_on_the_results": {"doubts": ["The total spin changes on its way, and that crossing wasn't calculated."]}}}}, "inhibitor_on_the_clean_surfaces": {"Ru(0001)": {"cell": "1.01 nm², 64 atoms before the gas, 3×3 k-points and 510 eV", "whole_molecule": {"held_by": "2 bonds between its N and the face's Ru", "shortest_distances_Å": {"its N to the face's Ru": 2.3}, "its_most_stretched_bond": "Si–N, by 4%", "bader_charge_of_the_bound_molecule_e": 0.05, "binding_energy_eV": {"r²SCAN+rVV10": -2.08, "rev-vdW-DF2": -1.63, "optB88-vdW": -1.66, "spread": "0.45 eV (22%)"}, "vibrations": "calculated", "desorption": {"log10_prefactor_per_second_at_250_C": 20.5, "log10_rate_constant_per_second": {"r²SCAN+rVV10": [-3.6, 1.0, 4.1], "rev-vdW-DF2": [1.7, 5.3, 7.8], "optB88-vdW": [1.4, 5.0, 7.5], "spread": [5.3, 4.3, 3.7]}}}, "fastest_reaction_by_r²SCAN+rVV10_at_250_C": {"equation": "SiMe₂(NMe₂)₂ → C₆H₁₇N₂Si* + H*, by C–H scission", "doubts": ["Some of these results are doubtful; see the notes after them."], "sort": "scission of one of its C–H bonds", "lengths_at_its_top_Å": {"C–H, parting": 1.42}, "bader_charge_of_the_gas's_atoms_at_its_end_e": -0.55, "reaction_energy_eV": {"r²SCAN+rVV10": -2.75, "rev-vdW-DF2": -2.23, "optB88-vdW": -2.15, "spread": "0.60 eV (22%)"}, "vibrations": "calculated", "log10_prefactor_per_second_at_250_C": 12.3, "notes_on_the_results": {"doubts": ["Its reaction energy is that of a lower form of the product, to which no way was calculated."]}}, "other_reactions": [{"equation": "SiMe₂(NMe₂)₂ → SiMe₂(NMe₂)* + NMe₂*", "r²SCAN+rVV10": {"reaction_energy_eV": -2.41}, "notes_on_the_results": {"doubts": ["At 250 °C its product mostly falls back."]}}]}, "SiOCH": {"cell": "1.45 nm², 109 atoms before the gas, 1×1 k-points and 540 eV", "whole_molecule": {"held_by": "1 hydrogen bond between its N and the face's H", "shortest_distances_Å": {"its N to the face's H": 1.6}, "bader_charge_of_the_bound_molecule_e": 0.1, "binding_energy_eV": {"r²SCAN+rVV10": -0.92, "rev-vdW-DF2": -0.86, "optB88-vdW": -1.1, "HSE06-D3(BJ)": -0.95, "ωB97M-V": -0.9, "spread": "0.24 eV (26%)"}, "vibrations": "calculated", "desorption": {"log10_prefactor_per_second_at_250_C": 18.3, "log10_rate_constant_per_second": {"r²SCAN+rVV10": [8.5, 10.4, 11.6], "rev-vdW-DF2": [9.1, 10.8, 12.0], "optB88-vdW": [6.3, 8.6, 10.1], "HSE06-D3(BJ)": [8.0, 10.0, 11.3], "ωB97M-V": [8.6, 10.5, 11.7], "spread": [2.8, 2.2, 1.9]}}}, "fastest_reaction_by_r²SCAN+rVV10_at_250_C": {"equation": "O–H* + SiMe₂(NMe₂)₂ → O–SiMe₂(NMe₂)* + HNMe₂", "sort": "exchange of its NMe₂ with the face's O–H", "lengths_at_its_top_Å": {"O–H, parting": 1.72, "H–N, forming": 1.04, "Si–O, forming": 2.26}, "reaction_energy_with_the_by_product_in_the_gas_eV": {"r²SCAN+rVV10": -1.1, "rev-vdW-DF2": -1.01, "optB88-vdW": -1.2, "HSE06-D3(BJ)": -1.18, "ωB97M-V": -1.14, "spread": "0.19 eV (17%)"}, "desorption_barrier_of_the_by_product_eV": {"r²SCAN+rVV10": 0.42, "rev-vdW-DF2": 0.39, "optB88-vdW": 0.57, "HSE06-D3(BJ)": 0.47, "ωB97M-V": 0.46, "spread": "0.18 eV (43%)"}, "vibrations": "calculated", "log10_prefactor_per_second_at_250_C": 11.1}}}, "inhibitor_layers": {"Ru(0001)": {"form": "a layer of SiC₆H₁₇N₂ from SiMe₂(NMe₂)₂, held by C–Ru and N–Ru bonds (SiMe₂(NMe₂)₂ → SiC₆H₁₇N₂* + ½ H₂)", "molecules_in_the_cell": 3, "molecules_per_nm2": 1.9, "height_Å": 5.5, "bonds_to_the_face": {"C–Ru": {"for_each_molecule": 1.7, "mean_Å": 2.22}, "N–Ru": {"for_each_molecule": 1.3, "mean_Å": 2.29}}, "share_of_the_face_hidden_from_above": 0.93, "widest_opening_from_above_Å": 1.3, "widest_opening_with_one_missing_Å": 5.4, "energy_of_adding_the_first_eV": {"r²SCAN+rVV10": -2.2, "rev-vdW-DF2": -1.79, "optB88-vdW": -1.77, "spread": "0.43 eV (20%)"}, "loss_by_heat": {"equation": "C₆H₁₇N₂Si* → CH₂* + C₅H₁₅N₂Si*", "doubts": ["Only the scission of one of each molecule's Si–C bonds was searched. Its other bonds may part far sooner.", "Some of these results are doubtful; see the notes after them."], "reaction_energy_eV": {"r²SCAN+rVV10": -0.59, "rev-vdW-DF2": -0.53, "optB88-vdW": -0.32, "spread": "0.27 eV (46%)"}, "vibrations": "calculated and estimated", "log10_rate_of_crossing_its_top_per_molecule_per_second": {"r²SCAN+rVV10": [10.8, 11.1, 11.4], "rev-vdW-DF2": [10.8, 11.2, 11.4], "optB88-vdW": [8.9, 9.6, 10.1], "spread": [1.9, 1.6, 1.3]}, "notes_on_the_results": {"doubts": ["By r²SCAN+rVV10 at 250 °C its product mostly falls back, so its rate of crossing is an upper limit on its decomposing by this path.", "In C₆H₁₇N₂Si* → CH₂* + C₅H₁₅N₂Si* nothing was followed to the gas. Its products were reached by no joined path, and may still lie far above their lowest places. So the molecule may decompose nearly as fast as it crosses that top.", "Its reaction energy is that of a lower form of the product, to which no way was calculated."]}}, "loss_by_H₂": {"equation": "C₆H₁₇N₂Si* + H₂ → SiMe₂(NMe₂)₂ + H*", "doubts": ["Some of these results are doubtful; see the notes after them."], "reaction_energy_with_the_by_product_in_the_gas_eV": {"r²SCAN+rVV10": 0.63, "rev-vdW-DF2": 0.38, "optB88-vdW": 0.56, "spread": "0.25 eV (40%)"}, "vibrations": "calculated", "log10_rate_per_molecule_per_second": {"r²SCAN+rVV10": [0.7, 1.6, 2.1], "rev-vdW-DF2": [0.1, 0.9, 1.4], "optB88-vdW": [-0.5, 0.5, 1.1], "spread": [1.2, 1.1, 1.0]}, "notes_on_the_results": {"doubts": ["The layer is crowded, in that its weakest molecule gains 1.4 eV less than a lone one in r²SCAN+rVV10. Any one molecule's loss can relieve that, so a fast loss may only thin the layer."]}}}, "SiOCH": {"form": "a layer of SiC₄H₁₂N from SiMe₂(NMe₂)₂, held by Si–O bonds, in place of some of the face's H (SiMe₂(NMe₂)₂ + H* → SiC₄H₁₂N* + C₂H₇N)", "doubts": ["Some of these results are doubtful; see the notes after them."], "molecules_in_the_cell": 1, "molecules_per_nm2": 0.7, "height_Å": 3.2, "bonds_to_the_face": {"Si–O": {"for_each_molecule": 1.0, "mean_Å": 1.64}}, "share_of_the_face_hidden_from_above": 0.26, "widest_opening_from_above_Å": 9.1, "face's_protons_left_in_the_cell": {"O–H": 1}, "energy_of_adding_the_first_eV": {"r²SCAN+rVV10": -1.12, "rev-vdW-DF2": -1.04, "optB88-vdW": -1.25, "HSE06-D3(BJ)": -1.21, "ωB97M-V": -1.17, "spread": "0.21 eV (19%)"}, "loss_by_H₂": {"equation": "C₄H₁₂NSi* + H₂ → C₄H₁₃NSi + H*", "reaction_energy_with_the_by_product_in_the_gas_eV": {"r²SCAN+rVV10": 1.63, "rev-vdW-DF2": 1.53, "optB88-vdW": 1.8, "HSE06-D3(BJ)": 1.63, "ωB97M-V": 1.66, "spread": "0.27 eV (17%)"}, "vibrations": "calculated", "log10_rate_per_molecule_per_second": {"r²SCAN+rVV10": [-27.3, -21.5, -17.5], "rev-vdW-DF2": [-25.9, -20.4, -16.6], "optB88-vdW": [-27.0, -21.2, -17.3], "HSE06-D3(BJ)": [-27.5, -21.6, -17.6], "ωB97M-V": [-28.9, -22.8, -18.6], "spread": [3.0, 2.4, 2.0]}}, "notes_on_the_results": {"doubts": ["The layer that we call full hides 26% of the face, not counting the face's own groups, and has an opening 9.1 Å wide. One more molecule can be added, and only our criterion on its energy stops the layer there."]}}}, "precursor_on_a_full_layer": {"Ru(0001)": {"note": "These take the layer as given, though r²SCAN+rVV10 doesn't show it to stay at 150 or 250 or 350 °C.", "whole_molecule": {"held_by": "no bond or hydrogen bond, going by distances", "shortest_distances_Å": {"its H to an inhibitor's H": 2.22}, "height_of_its_Co_above_the_undisturbed_layer's_highest_heavy_atom_Å": 1.3, "bader_charge_of_the_bound_molecule_e": 0.02, "binding_energy_eV": {"r²SCAN+rVV10": -0.74, "rev-vdW-DF2": -0.64, "optB88-vdW": -0.86, "spread": "0.22 eV (30%)"}, "vibrations": "estimated", "desorption": {"log10_prefactor_per_second_at_250_C": 16.5, "log10_rate_constant_per_second": {"r²SCAN+rVV10": [9.0, 10.5, 11.4], "rev-vdW-DF2": [10.2, 11.4, 12.2], "optB88-vdW": [7.6, 9.3, 10.5], "spread": [2.6, 2.1, 1.7]}}}, "fastest_reaction_by_r²SCAN+rVV10_at_250_C": {"equation": "CoCp₂ → C₁₀H₉Co* + H*, by C–H scission", "doubts": ["Some of these results are doubtful; see the notes after them."], "sort": "scission of one of its C–H bonds", "lengths_at_its_top_Å": {"C–H, parting": 1.54}, "reaction_energy_eV": {"r²SCAN+rVV10": -0.71, "rev-vdW-DF2": -0.4, "optB88-vdW": -0.49, "spread": "0.31 eV (44%)"}, "vibrations": "estimated", "log10_prefactor_per_second_at_250_C": 10.1, "notes_on_the_results": {"doubts": ["By r²SCAN+rVV10 at 250 °C its H could return within a second, so its rate holds only if that H is carried off.", "The search moved inhibitors by up to 2.5 Å across the face, and the energies include that. No barrier to those moves was calculated, so the layer may block more than this shows."]}}}, "SiOCH": {"cell": "1.45 nm², with 126 atoms in the slab and its layer, 1×1 k-points and a cutoff of 540 eV", "whole_molecule": {"held_by": "no bond or hydrogen bond, going by distances", "shortest_distances_Å": {"its H to the face's O": 2.49}, "height_of_its_Co_above_the_undisturbed_layer's_highest_heavy_atom_Å": 0.2, "bader_charge_of_the_bound_molecule_e": 0.01, "binding_energy_eV": {"r²SCAN+rVV10": -0.61, "rev-vdW-DF2": -0.57, "optB88-vdW": -0.81, "HSE06-D3(BJ)": -0.68, "spread": "0.24 eV (39%)"}, "vibrations": "estimated", "desorption": {"log10_prefactor_per_second_at_250_C": 16.2, "log10_rate_constant_per_second": {"r²SCAN+rVV10": [10.3, 11.4, 12.2], "rev-vdW-DF2": [10.7, 11.8, 12.5], "optB88-vdW": [7.8, 9.5, 10.5], "HSE06-D3(BJ)": [9.4, 10.7, 11.6], "spread": [2.9, 2.3, 2.0]}}}}}, "precursor_on_a_layer_with_one_molecule_missing": {"Ru(0001)": {"note": "These take the layer as given, though r²SCAN+rVV10 doesn't show it to stay at 150 or 250 or 350 °C.", "not_searched": ["No further reaction was searched, since in the learned potential the precursor reacts freely with the face itself."], "whole_molecule": {"held_by": "bonding of its C to the face's Ru", "shortest_distances_Å": {"its C to the face's Ru": 2.23}, "height_of_its_Co_above_the_undisturbed_layer's_highest_heavy_atom_Å": -0.8, "bader_charge_of_the_bound_molecule_e": -0.49, "binding_energy_eV": {"r²SCAN+rVV10": -1.44, "rev-vdW-DF2": -1.1, "optB88-vdW": -1.06, "spread": "0.38 eV (26%)"}, "vibrations": "estimated", "desorption": {"log10_prefactor_per_second_at_250_C": 18.6, "log10_rate_constant_per_second": {"r²SCAN+rVV10": [2.4, 5.6, 7.6], "rev-vdW-DF2": [6.5, 8.8, 10.4], "optB88-vdW": [6.9, 9.2, 10.7], "spread": [4.5, 3.6, 3.1]}}}, "fastest_reaction_by_r²SCAN+rVV10_at_250_C": {"equation": "CoCp₂ → C₁₀H₉Co* + H*, by C–H scission", "sort": "scission of one of its C–H bonds", "lengths_at_its_top_Å": {"C–H, parting": 1.49}, "reaction_energy_eV": {"r²SCAN+rVV10": -2.01, "rev-vdW-DF2": -1.79, "optB88-vdW": -1.78, "spread": "0.23 eV (11%)"}, "vibrations": "estimated", "log10_prefactor_per_second_at_250_C": 13.2}}, "SiOCH": "The cell holds one molecule, so this is the clean surface."}, "comparison": {"about": "These are calculated steps on ideal slabs, and no forecast of whether or where a film grows, even where the methods agree. A rule that we built on such steps called 22 of 50 published cases of selective deposition rightly (44%), where always saying “no selectivity” gets 25. What follows comes from the same states as the rates above. The precursor's uptake is how often an empty site gains it for at least a second. Where the bound molecule stays that long, every collision is assumed to count, less any that a calculated saddle before that state turns back. Otherwise it's the collisions times the chance of its likeliest reaction that leaves its central atom there. It has a range where a product can fall back or carry that atom off, or where the whole molecule, if it ignored its neighbours, would fill most sites but leaves within a second, as the further step that uses that state up takes a second or no time. Where r²SCAN+rVV10 has a by-product leave within that second, its calculated exit is the further step, and gives no range. By our own criterion the inhibitor stays where a lone molecule takes the layer's form within 100 s at 100 Pa, and then can't return to the gas within a second. A form that loses an H to a metal, or an acidic one to a bare metallic nitride's N or a metal's adsorbed O (whose hop to the metal is assumed), stays instead unless it's over 0.2 eV uphill in free energy, with that H adsorbed or gone as H₂ at 0.1 Pa, and always where we lack the H's energy. The layer is then taken to be complete, unless heat removes one of its molecules, or takes one over the top of a scission on a metal (other than a β hydrogen's), within a second, which may only thin it, and the precursor then has no rate. Nor has it where a form that wouldn't last crosses such a top, or loses one of two fragments other than H, sooner than it returns to the gas. Otherwise, where no form stays the surface is taken to be clean, though a few molecules may still break there, and where only another form does, whose layer wasn't calculated, the precursor has no rate. A layer is full by our own cut-off on what a further molecule gains, and a missing molecule's site is as it was before the inhibitor came. Further bonds, cross-links and reactions of a molecule's leftover ligands are left out, and only a few sorts of loss were searched. A form that has given off a by-product is assumed not to return, though on a hydroxylated oxide it might, by taking a neighbouring OH's proton.", "the_inhibitor's_fate": {"Ru(0001)": {"note": "These leave out a possible way of decomposing, which wasn't searched.", "r²SCAN+rVV10": ["thins or decomposes", "thins or decomposes", "thins or decomposes"], "rev-vdW-DF2": ["thins or decomposes", "thins or decomposes", "thins or decomposes"], "optB88-vdW": ["thins or decomposes", "thins or decomposes", "thins or decomposes"]}, "SiOCH": {"note": "These leave out its decomposition, which has no calculated rate.", "r²SCAN+rVV10": ["stays", "stays", "stays"], "rev-vdW-DF2": ["stays", "stays", "stays"], "optB88-vdW": ["stays", "stays", "stays"], "HSE06-D3(BJ)": ["stays", "stays", "stays"], "ωB97M-V": ["stays", "stays", "stays"]}}, "log10_of_the_precursor's_uptake_on_Ru(0001)_over_that_on_SiOCH": {"without the inhibitor": {"r²SCAN+rVV10": [11.0, 9.7, 8.8], "rev-vdW-DF2": [15.3, 12.3, 10.3], "optB88-vdW": [11.9, 9.6, 8.0], "spread": [4.3, 2.7, 2.3]}}, "at_250_C": {"the inhibitor": "By r²SCAN+rVV10, on Ru(0001) the inhibitor thins or decomposes, and on SiOCH it stays. On Ru(0001) heat breaks up a better-held molecule of the layer in very roughly 10^-11 s (C₆H₁₇N₂Si* → CH₂* + C₅H₁₅N₂Si*, -0.6 eV), though its fragments may rejoin. What that leaves can differ from the calculated gap. On Ru(0001) H₂ removes a better-held molecule of the layer in about 10^-2 s (C₆H₁₇N₂Si* + H₂ → SiMe₂(NMe₂)₂ + H*, +0.6 eV), which may only thin it, as it's crowded. What that leaves can differ from the calculated gap. On SiOCH one more molecule would still lower the free energy, by about 0.5 eV, so a real layer may be denser, and may block better. On SiOCH the layer that we call full hides only 26% of the face, not counting any groups of the face's own. On SiOCH each of its molecules keeps a reactive group on its Si, whose further reactions are left out. On SiOCH no rate is given for the layer's loss by heat.", "without the inhibitor": "By r²SCAN+rVV10, on Ru(0001) the precursor binds by 1.9 eV and stays, and is assumed to be taken up at every collision, which is an upper limit, as any barrier on its way in is left out. On SiOCH the precursor is taken up by reacting (O–H* + CoCp₂ → O–Co(C₅H₅)* + CpH), at about 10^-5 s⁻¹. Its calculated uptake is at least tenfold faster on Ru(0001) by all 3 methods."}}}